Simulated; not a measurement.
{"formula": "RaVS3", "space_group": "Cmc2_1", "property": "electric field gradients and quadrupole couplings", "method": {"name": "r²SCAN", "program": "dft", "known_error": "In our tests on 74 crystals, none a known magnet or with a U, 83 quadrupole couplings lay typically 10% from the measured ones, but small ones can be far off, and in four salts with nearly degenerate d orbitals Fe's Mössbauer splittings were mostly 1.6 to 3 times too large."}, "notes": ["The gradients are for atoms at rest. Vzz is the tensor's principal value of largest size. A coupling is the size of eQVzz/h, for the isotope's tabulated quadrupole moment Q (Stone, IAEA, INDC(NDS)-0833, 2021). A site's number counts its element's sites in the structure's order.", "We haven't compared a gradient at Ra with measurement, so the known error doesn't cover it.", "The gradients are those of the magnetic state, whose order, uneven filling of the orbitals or slight distortion can give a site a gradient or an asymmetry that the structure's symmetry forbids. Where it makes a site's atoms differ, the largest is given. An NQR line leaves out the hyperfine field of that order, which would split it.", "The values leave out spin–orbit coupling.", "The remaining notes are on the crystal's structure and ground state.", "Nearly all the compounds of Ra from which the hull is built are copies of like elements' compounds, so a missing competing phase is likelier than usual.", "r²SCAN can choose the wrong magnetic order, or give one to a crystal that really has none."], "caution": "Some of these results are doubtful; see the notes after them.", "values": {"sites": {"Ra": {"Vzz_1e21_V_per_m2": 9.04, "asymmetry": 0.93}, "V": {"Vzz_1e21_V_per_m2": 9.04, "asymmetry": 0.07, "Vzz_axis": "towards a neighbouring S", "isotope": "51V", "quadrupole_coupling_size_MHz": 11.4, "highest_NQR_line_MHz": 2.44}, "S1": {"Vzz_1e21_V_per_m2": -0.87, "asymmetry": 0.13, "isotope": "33S", "quadrupole_coupling_size_MHz": 1.47, "highest_NQR_line_MHz": 0.735}, "S2": {"Vzz_1e21_V_per_m2": -4.24, "asymmetry": 0.13, "isotope": "33S", "quadrupole_coupling_size_MHz": 7.11, "highest_NQR_line_MHz": 3.56}}}, "structure": {"cell": {"a": 6.924, "b": 12.075, "c": 5.818}, "sites": [["Ra", "4a", 0, 0.1658, 0], ["V", "4a", 0, 0.4606, 0.3047], ["S", "4a", 0, 0.3072, 0.4908], ["S", "8b", 0.2286, 0.4356, 1.0075]], "relaxed_in": "r²SCAN", "starting_structure": "a guess, made by putting other elements into another crystal's structure, with its cell estimated from like compounds, by learned potentials and a fit to DFT's volumes"}, "ground_state": {"method": "r²SCAN", "program": "dft", "energy_above_hull_meV_per_atom": 0, "magnetic_order": "ferromagnetic", "kind_of_order_is_decided_in_this_method": false}, "notes_on_the_results": {"notes": ["Among the atoms of V, Vzz lies along 2 different directions.", "By Löwdin's projections, V's d orbitals hold 3.69 electrons, and dxy + dx²−y² − (dxz + dyz)/2 − dz² is +0.41, with z along the axis of Vzz. These counts move charge from anions to cations, so they compare only between sites with like neighbours, and to about 0.03 electron. A positive imbalance makes Vzz more positive, but uneven p orbitals, which aren't counted, often outweigh it.", "Where the asymmetry is near 1, Vzz's sign and axis say little.", "The remaining notes are on the crystal's structure and ground state.", "The magnetic order is undecided, since the lowest states are too close to rank with confidence.", "The gap depends on the order: in r²SCAN and on the same k-points, another state, with opposed spins and no net moment, has a gap that is 0.05 eV wider.", "Without a U, the gap in r²SCAN of a compound with moments on an open d shell can be several times too narrow."]}, "run_times": {"this_property": ["r²SCAN single point with electric field gradients (10 atoms, 252 k-points, spin-polarised): 46 s on 16 vCPUs (Intel Xeon).", "r²SCAN single point (10 atoms, 252 k-points, spin-polarised): 23 s on 16 vCPUs (AMD EPYC).", "Together these used 18 vCPU-minutes."]}}